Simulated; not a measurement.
{"formula": "AgFe2Mo3O12", "space_group": "P-1", "property": "magnetic ground state among collinear orders", "method": {"name": "r²SCAN+U (U = 2.5 eV on Fe and 2.7 eV on Mo)", "program": "dft", "known_error": "On oxides and halides with a U in our tests, it told rightly whether a magnet has a net moment or is an antiferromagnet in 158 of 184, missed measured ordered moments by 0.3 μB on average, and gave an order to 10 of 11 that really have none. Its competing phases and elements may have used one too. Put on one zero, their energies agreed within 0.13 meV per atom in nine of ten, but about one magnetic run in fifty ended in another state."}, "notes": ["The moments are spins alone, and a site's is that within a sphere whose radius is about 0.4 of its atom's shortest bond.", "A label such as Fe1 counts that element's sites, in the structure's order.", "In our tests on oxides, the gap in r²SCAN with a U missed measured ones by 0.5 eV on average, and was about as often too wide as too narrow."], "caution": "Some of these results are doubtful; see the notes after them.", "values": {"magnetic_order": "antiferromagnetic", "kind_of_order_is_decided_in_this_method": true, "net_moment_μB_per_formula_unit": 0.0, "site_moments_μB": {"Fe1": [4.01, -4.01], "Fe2": [3.46, -3.46], "O1": [0.07, -0.07], "O4": [0.06, -0.06], "O5": [0.06, -0.06], "O8": [0.06, -0.06], "O9": [0.06, -0.06], "O10": [0.04, -0.04], "O12": [0.06, -0.06]}, "list_of_orders": [{"order": "the ground state's order (spins opposed in none of the Fe2–Fe2 pairs at 3.27 Å, all of the Fe1–Fe1 pairs at 4.96 Å, all at 5.09 Å and none at 5.22 Å)", "energy_meV_per_magnetic_atom": -3.4}, {"order": "spins opposed in none of the Fe2–Fe2 pairs at 3.27 Å, all of the Fe1–Fe1 pairs at 4.96 Å, all at 5.09 Å and all at 5.22 Å", "energy_meV_per_magnetic_atom": -2.9}, {"order": "spins opposed in all of the Fe2–Fe2 pairs at 3.27 Å, all of the Fe1–Fe1 pairs at 4.96 Å, all at 5.09 Å and none at 5.22 Å", "energy_meV_per_magnetic_atom": -2.5}, {"order": "parallel spins", "energy_meV_per_magnetic_atom": 0}]}, "structure": {"cell": {"a": 6.914, "b": 6.946, "c": 10.985, "alpha": 83.5, "beta": 81.46, "gamma": 81.69}, "sites": [["Ag", "2i", 0.0916, 0.352, 0.2831], ["Fe", "2i", 0.2717, 0.2702, 0.6063], ["Fe", "2i", 0.3233, 0.6832, 0.9939], ["Mo", "2i", 0.2063, 0.2197, 0.9523], ["Mo", "2i", 0.2166, 0.7856, 0.3166], ["Mo", "2i", 0.3979, 0.7386, 0.6455], ["O", "2i", 0.0066, 0.717, 0.4193], ["O", "2i", 0.0313, 0.7073, 0.9709], ["O", "2i", 0.1726, 0.0301, 0.2644], ["O", "2i", 0.2026, 0.2367, 0.79], ["O", "2i", 0.2394, 0.5622, 0.6266], ["O", "2i", 0.2503, 0.6413, 0.1901], ["O", "2i", 0.2873, 0.9793, 1.0011], ["O", "2i", 0.2986, 0.9802, 0.5988], ["O", "2i", 0.3493, 0.3197, 0.4217], ["O", "2i", 0.3759, 0.3725, 0.987], ["O", "2i", 0.4045, 0.7267, 0.8026], ["O", "2i", 0.4358, 0.7459, 0.3911]], "relaxed_in": "r²SCAN+U (U = 2.5 eV on Fe and 2.7 eV on Mo)", "starting_structure": "a calculated one from the Materials Project"}, "ground_state": {"method": "r²SCAN+U", "program": "dft", "energy_above_hull_meV_per_atom": 19}, "notes_on_the_results": {"notes": ["By their coarse meshes of k-points, the list's energies can be several meV off.", "Spins are parallel out to 3.27 Å, and opposed in all of the Fe1–Fe1 pairs at 4.96 Å and in all at 5.09 Å. The spins form (1 0 −1) layers 1.8 to 3.6 Å apart, two up and two down.", "This is the lowest state found from 35 collinear starts. The list's distances and energies, per Fe, are from rougher runs with fewer k-points, on the structure relaxed from parallel spins. With the full k-points, and relaxed only where that promised a gain, this state lies 3.4 meV per Fe below parallel spins. Relaxing this order promised next to no gain, so its structure is the one to which the parallel start relaxed. The list leaves out further states, from −2.0 up.", "The electrons with a U may settle in several states, and this is the lowest that a search found in this cell."]}}